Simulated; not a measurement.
{"formula": "Rb2HgZrCl6", "space_group": "R-3", "property": "band gap", "method": {"name": "HSE06, without phonons or spin–orbit coupling, but for the values that name the coupling", "program": "dft", "known_error": "In our tests on 150 semiconductors to which it gave 1 to 4 eV, HSE06 missed the measured gap by 0.3 eV on average, and was up to about 1 eV too narrow in ionic ones."}, "notes": ["The change that spin–orbit coupling makes to the gap is from HSE06 made self-consistent with it.", "Coordinates of k are in the reciprocal axes of the conventional cell."], "caution": "The crystal's structure or ground state is in some doubt; see the notes after the results.", "values": {"band_gap_eV": 3.06, "gap_type": "indirect, but nearly direct", "valence_top_at": "zone-boundary point k = (0.5, 0, 0.5)", "conduction_bottom_at": "zone-boundary point k = (0, 0, 1.5)", "least_direct_gap_eV": 3.08, "least_direct_gap_at": "zone-boundary point k = (0, 0, 1.5)", "band_gap_with_spin_orbit_eV": 3.06, "least_direct_gap_with_spin_orbit_eV": 3.08}, "structure": {"cell": {"a": 8.32, "c": 16.011}, "sites": [["Rb", "6c", 0, 0, 0.2348], ["Hg", "3a", 0, 0, 0], ["Zr", "3b", 0, 0, 0.5], ["Cl", "18f", 0.0192, 0.2525, 0.5887]], "relaxed_in": "r²SCAN+rVV10", "starting_structure": "a calculated one from the Alexandria database"}, "ground_state": {"method": "r²SCAN+rVV10", "program": "dft", "energy_above_hull_meV_per_atom": 103, "band_gap_eV": 2.51, "band_gap_with_spin_orbit_eV": 2.5, "magnetic_order": "none"}, "notes_on_the_results": {"notes": ["The remaining notes are on the crystal's structure and ground state.", "The crystal's relaxation moved far from the starting structure.", "The crystal's relaxation began in space group R3 with 10 atoms in the primitive cell, and ended within 0.03 Å of the higher symmetry of space group R-3."]}, "run_times": {"this_property": ["HSE06 single point with band energies, 2 runs (10 atoms): 25 s (16 k-points, bands at 2 k-points) and 34 s (50 k-points, bands at 3 k-points) on 16 vCPUs (Intel Xeon).", "HSE06+SOC single point with band energies (10 atoms, 16 k-points, bands at 2 k-points): 3.0 min on 16 vCPUs (Intel Xeon).", "Together these used 63 vCPU-minutes."]}}